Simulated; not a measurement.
{"formula": "YMn2Ge2", "space_group": "I4/mmm", "property": "surface energy and work function", "of": {"face": "(0 0 1)", "terminations": ["Y, with Ge at 1.27 Å and 2 Mn at 2.75 Å beneath it as cut", "Ge, with 2 Mn at 1.48 Å beneath it as cut"]}, "method": {"name": "r²SCAN on a slab", "program": "dft", "known_error": "In our r²SCAN tests on four faces of Fe and Ni, work functions were 0.25 to 1.0 eV too low, and Fe's mean surface energy matched measurement; other magnets' are untested."}, "notes": ["The slab was started in the crystal's magnetic order, and no other was tried at the face.", "The surface stress is rough: in our test on one face of a metal, it went from 0.8 to 1.9 N/m with the mesh and the thickness.", "The moments are sizes, for each element's outermost atoms, however deep those lie. Each is within a sphere whose radius is about 0.4 of its atom's shortest bond, so a change in that bond at the face changes the value by that alone.", "The cut breaks 24.0 Y–Ge (3.15 Å), 24.0 Y–Mn (3.42 Å) and 6.0 Ge–Ge (2.53 Å) bonds per nm², for the two new faces together.", "The slab's two sides differ, so its energy and stress are their means, and any pair of numbers is in the order of the terminations.", "The slab is bare and stoichiometric. A learned potential (PET-OMat) chose its cut and starting positions, from which r²SCAN relaxed it, with its middle held. A reconstruction may have been missed, and no other thickness was tried.", "The remaining notes are on the crystal's structure and ground state.", "r²SCAN can give a metal moments that are too large, or that the real one lacks, and can choose the wrong order.", "r²SCAN's large moments on Mn made several metals' volumes over 5% too large in our tests."], "caution": "The crystal's structure or ground state is in some doubt; see the notes after the results.", "structure": {"cell": {"a": 4.079, "c": 10.883}, "sites": [["Y", "2a", 0, 0, 0], ["Mn", "4d", 0, 0.5, 0.25], ["Ge", "4e", 0, 0, 0.3843]], "relaxed_in": "r²SCAN", "starting_structure": "a calculated one from the Materials Project", "slab": {"atoms": 20, "thickness_A": 21.8, "surface_cell": {"a": 4.08, "b": 4.08, "gamma": 90.0}}}, "values": {"mean_surface_energy_J_per_m2": 1.48, "work_function_eV": [2.61, 4.92], "mean_tensile_surface_stress_averaged_over_directions_N_per_m": -0.1, "outer_atoms_move_out_from_slab_middle_A": [{"Y": -0.37}, {"Ge": -0.18}], "moment_within_spheres_of_topmost_atoms_μB": [{"Mn": 3.55}, {"Mn": 3.36}], "their_moment_within_spheres_in_the_crystal_μB": [{"Mn": 3.53}, {"Mn": 3.53}]}, "ground_state": {"method": "r²SCAN", "program": "dft", "energy_above_hull_meV_per_atom": 0, "magnetic_order": "antiferromagnetic"}, "notes_on_the_results": {"notes": ["Another cut of this face gives 1.22 J/m².", "The remaining notes are on the crystal's structure and ground state.", "In its magnetic order, a distortion shifts atoms by up to 0.03 Å, which is averaged out in the structure that is given."]}, "run_times": {"this_property": ["The learned potential PET-OMat, first guess at the structure, which DFT may not use (20 atoms): 13 s on 4 vCPUs (AMD EPYC).", "The learned potential PET-OMat, screening and relaxations of candidate slabs, 4 runs: from 42 s (at most 96 atoms, 1 face) to 87 s (at most 101 atoms, 2 faces) on 16 vCPUs, summing to 3.9 min.", "r²SCAN relaxation in a fixed cell, 3 runs (spin-polarised, cell with vacuum, 5 steps): from 7 s (40 atoms, 45 k-points) to 13 s (80 atoms, 18 k-points) on one H100 GPU, summing to 30 s.", "r²SCAN relaxation in a fixed cell (20 atoms, 81 k-points, spin-polarised, cell with vacuum, 5 steps): 4.9 min on 4 vCPUs (Intel Xeon 6975P-C).", "r²SCAN single point, 4 runs (spin-polarised): from 6 s (20 atoms, 714 k-points) to 10 s (80 atoms, 28 k-points, cell with vacuum) on one H100 GPU, summing to 31 s.", "r²SCAN single point, 3 runs (20 atoms, spin-polarised): from 4.1 min (588 k-points) to 6.4 min (672 k-points) on 4 vCPUs (Intel Xeon), summing to 17 min.", "r²SCAN single point (40 atoms, 294 k-points, spin-polarised): 2.7 min on 16 vCPUs (Intel Xeon).", "Together these used 3.2 vCPU-hours and 61 s of an H100.", "These runs were for 4 cuts of its faces together."]}}